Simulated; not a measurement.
{"material": "amorphous W₇₁Ni₂₉", "nominal_atomic_percent": {"Ni": 29.0, "W": 71.0}, "how_its_cells_were_made": "The learned potential PET-MAD-S 1.6 cooled 6 melts of about 100 atoms (starting temperature 2800 to 3000 K) at 22 to 68 K/ps, with its pressure corrected to DFT's, to 45% of their starting temperature, and then to 300 K in a few ps. VASP, in r²SCAN at one k-point, without spin, then relaxed each glass's atoms and volume at 0 K. So fast a quench leaves more disorder than a real glass has, and the composition may really crystallise or unmix.", "cell": "Number 1 of 5. One cell's values scatter about the glass's.", "atoms_in_the_cell": {"Ni": 29, "W": 71}, "structure": {"method": "A learned potential's quench, relaxed in r²SCAN by VASP.", "cubic_cell_side_angstrom": 11.344, "positions_angstrom": {"Ni": [[8.64, 7.34, 2.61], [8.09, 3.78, 1.07], [9.93, 2.3, 6.91], [9.89, 8.75, 6.36], [7.58, 9.01, 4.1], [5.24, 3.67, 7.04], [9.05, 9.68, 2.02], [5.41, 4.29, 0.34], [2.9, 10.55, 2.73], [8.48, 4.97, 3.2], [2.71, 9.76, 9.22], [3.99, 7.18, 4.72], [0.97, 8.64, 5.71], [7.42, 7.86, 10.11], [1.18, 1.67, 6.37], [8.41, 5.6, 6.91], [10.12, 10.68, 11.32], [8.72, 6.92, 4.97], [3.32, 9.83, 5.13], [5.47, 11.25, 5.26], [3.98, 1.47, 6.86], [5.02, 10.65, 1.17], [5.3, 7.85, 8.45], [8.77, 5.52, 10.52], [7.1, 4.41, 5.14], [2.36, 5.64, 3.11], [1.2, 5.85, 8.13], [0.34, 3.99, 6.67], [10.36, 0.5, 2.31]], "W": [[5.06, 0.56, 10.09], [7.7, 7.83, 7.44], [7.09, 11.14, 2.79], [2.54, 10.99, 0.16], [0.45, 1.47, 0.01], [6.09, 1.9, 0.78], [4.73, 3.14, 9.42], [3.88, 5.54, 8.34], [5.61, 2.38, 4.92], [1.09, 4.1, 1.33], [7.48, 3.09, 10.05], [2.91, 1.3, 4.64], [8.9, 0.9, 9.07], [1.99, 5.89, 5.69], [10.81, 6.39, 6.29], [6.48, 6.69, 3.89], [1.35, 3.61, 4.32], [9.99, 5.64, 1.37], [10.09, 4.41, 8.5], [6.64, 8.52, 1.44], [0.44, 10.98, 9.37], [6.28, 1.22, 7.7], [4.6, 6.29, 2.23], [0.17, 5.97, 10.5], [5.82, 6.12, 6.47], [3.41, 8.5, 1.1], [5.67, 8.7, 5.87], [10.21, 3.48, 10.9], [3.25, 2.31, 0.29], [8.8, 1.35, 0.55], [9.4, 10.75, 4.39], [2.06, 8.2, 3.53], [8.03, 1.4, 5.66], [4.92, 9.17, 3.31], [5.13, 6.75, 10.83], [3.12, 7.93, 7.1], [8.1, 2.18, 3.16], [7.67, 3.4, 7.47], [11.14, 5.81, 3.69], [0.2, 2.14, 8.63], [4.75, 1.04, 2.84], [2.64, 3.55, 7.18], [10.55, 8.4, 3.81], [3.64, 3.46, 2.58], [9.81, 7.05, 8.79], [4.94, 9.28, 10.46], [6.68, 5.47, 9.05], [0.68, 8.87, 10.82], [10.81, 1.7, 4.6], [3.05, 5.3, 0.28], [9.43, 9.6, 9.09], [7.16, 6.05, 0.97], [6.15, 4.04, 2.78], [4.5, 10.42, 7.58], [1.73, 3.88, 9.82], [2.66, 1.23, 9.11], [2.63, 7.29, 9.83], [0.89, 10.72, 4.33], [10.39, 3.1, 2.36], [0.54, 9.91, 1.82], [7.43, 10.57, 11.34], [1.92, 10.76, 6.99], [9.61, 4.1, 5.22], [9.52, 8.04, 0.17], [7.87, 10.31, 6.48], [1.02, 7.07, 1.4], [0.62, 8.51, 8.1], [1.6, 1.43, 2.38], [4.14, 4.65, 4.93], [10.56, 11.15, 6.89], [6.79, 10.05, 8.76]]}}, "density": {"method": "The volume that VASP's r²SCAN gave after the learned potential's quench.", "known_error": "Against 31 measured amorphous metals it was 3% high on average, and its root-mean-square error in a change was 9%.", "g_per_cm3": 16.8}, "resistivity": {"method": "Calculated by the Kubo–Greenwood formula, in r²SCAN without spin, by our plane-wave PAW DFT code, at 500 eV on a shifted 3×3×3 mesh. The formula's delta function is broadened to a half-width of 0.1 eV at 1/e of its height. The conductivity is averaged over the axes. The structure is VASP's relaxed one, with no thermal motion, so the temperature enters only by the Fermi function. Spin–orbit coupling, localisation beyond the cell, and a real sample's impurities, voids and surfaces are left out.", "known_error": "It narrowly missed our bar on 93 measured amorphous metals with under 40% of Mn, Fe and Co. It was about 10% low on average, and the root-mean-square error of the logarithm was 26% (32% among films), against 53% for one constant. By a split made afterwards, the 71 that are based on transition metals give 21% against 28%, with 83% of clearly different pairs in the right order, where our bar is 85%. All ten that measure over 300 µΩ cm came out at 0.4 to 0.7 of that. Only one of the 93 held nitrogen, and none was a boride or phosphide of an early transition metal.", "cautions": ["Some of these results are doubtful; see the notes after them."], "at_300_k_microohm_cm": 140.0, "at_other_broadenings_microohm_cm": {"0.05 eV": 140.0, "0.2 eV": 136.0, "0.4 eV": 129.0}, "notes_on_the_results": {"cautions": ["In this cell, the program found no broadening at which the conductivity is level at 300 K.", "Among the checked alloys that were calculated at 100 to 200 µΩ cm, one constant did as well as this method (22%), so a small difference from another such alloy may not be real."]}}, "density_of_states": {"method": "Our sums over the same levels, in r²SCAN without spin, by our plane-wave PAW DFT code, each broadened by exp(−x²/s²) with s = 0.15 eV, and counting both spins.", "known_error": "It wasn't checked against measurements. A measured Sommerfeld coefficient is larger than the bare one, by the electrons' coupling to vibrations and spins.", "at_the_fermi_level_per_ev_and_atom": 0.76}, "run_times": ["r²SCAN ground state and Kubo–Greenwood sums in our DFT code (100 atoms): 304 s on 16 vCPUs (AMD EPYC)."]}